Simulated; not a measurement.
{"formula": "U2Pu3O10", "space_group": "C2/m", "property": "orbital make-up of the electronic states", "method": {"name": "r²SCAN+U (U = 1 eV on uranium and 1 eV on Pu), with Löwdin's projections of the states", "program": "dft", "known_error": "We haven't tested it with a U on an f shell, and without a U another choice of orbitals often changes a share by 10 to 60% of itself, and typically moves a centre by 0.1 eV, or by 0.3 for an early metal's d and 0.7 for a metal's p."}, "notes": ["The DFT code projects the states on free atoms' orbitals, made orthogonal by Löwdin's method, and our own script averages over energy, so counts and shares are approximate.", "A shell's centre is the mean energy of the middle 80% of its filled states, over all its element's atoms, and its marks are the means around their 10% and 90% points. Its count includes its share of the bonds, so a formally empty shell has one too.", "What a shell has below the lowest energy that is counted, as in the 2s bands of N, O and F, is left out, so its count can be short.", "Energies are from the valence-band top, and states are counted down to −12 eV. A shell may have gaps between its marks, so its centre is a mean and needn't be a level. Weight in a distant band can pull a mark far out, and the centre too.", "The U lowers the filled states of the shell that it acts on and raises the empty ones, so these figures depend on its size.", "In reality the 5f states of U and Pu are much changed by spin–orbit coupling and by correlation, which are left out, so their figures are only a rough guide.", "The shares of the highest filled and the lowest empty state are means over any states that are degenerate with them. Those within 0.3 eV can differ, since a flatter band nearby can outweigh that state.", "The rest of the states lies in shells that aren't named, such as most elements' outer s, or in no orbital, as between the atoms. Most metals' empty p shells aren't projected on, so their neighbours' counts and shares take in part of that weight.", "The d shells of U and Pu are wide enough to take in part of the neighbours' states, so their weight in the filled states can be too high.", "The remaining notes are on the crystal's structure and ground state.", "The ground state's moments on uranium and plutonium are the spins alone, without the orbital moments that spin–orbit coupling brings. The real moments on uranium and plutonium, and their order, may be quite different, or they may vanish.", "In our tests on UO₂, CeO₂ and CeF₃, the gap in r²SCAN+U was about 1 to 3 eV too narrow (against the measured gaps in Chen and Kaltsoyannis, J. Phys. Chem. C 126, 11426, 2022; Lukens et al., Chemical Science, 2023; and Itoh et al., Journal of Luminescence, 2009).", "r²SCAN+U can choose the wrong magnetic order, or give one to a crystal that really has none."], "caution": "The crystal's structure or ground state is in some doubt; see the notes after the results.", "values": {"filled_shells": {"U 6d": {"electrons_per_atom": 1.4, "centre_eV": -5.26, "lower_mark_eV": -6.2, "upper_mark_eV": -3.5}, "U 5f": {"electrons_per_atom": 2.6, "centre_eV": -1.59, "lower_mark_eV": -4.5, "upper_mark_eV": -0.2}, "Pu 6d": {"electrons_per_atom": 1.3, "centre_eV": -5.13, "lower_mark_eV": -6.2, "upper_mark_eV": -3.5}, "Pu 5f": {"electrons_per_atom": 4.8, "centre_eV": -2.61, "lower_mark_eV": -4.4, "upper_mark_eV": -1.5}, "O 2p": {"electrons_per_atom": 4.7, "centre_eV": -4.26, "lower_mark_eV": -5.8, "upper_mark_eV": -2.7}}, "shares_within_0.3_eV_of_the_valence_band_top_percent": {"U 5f": 69, "Pu 5f": 16, "O 2p": 11, "Pu 6d": 1, "U 6d": 1, "the rest": 2}, "shares_within_0.3_eV_of_the_conduction_band_bottom_percent": {"Pu 5f": 84, "U 5f": 7, "O 2p": 6, "U 6d": 1, "Pu 6d": 1, "the rest": 1}, "shares_of_the_highest_filled_state_percent": {"U 5f": 62, "Pu 5f": 18, "O 2p": 17, "U 6d": 1, "Pu 6d": 1, "the rest": 2}, "shares_of_the_lowest_empty_state_percent": {"Pu 5f": 88, "U 5f": 7, "O 2p": 2, "U 6d": 2, "the rest": 1}, "other_spins_edge_below_the_valence_band_top_eV": 2.52, "other_spins_edge_above_the_conduction_band_bottom_eV": 1.24, "top_and_bottom_have_opposite_spins": false}, "structure": {"cell": {"a": 12.136, "b": 5.432, "c": 8.595, "beta": 134.99}, "sites": [["U", "4i", 0.2006, 0, 0.8003], ["Pu", "2a", 0, 0, 0], ["Pu", "4i", 0.3991, 0, 0.5997], ["O", "4h", 0, 0.2497, 0.5], ["O", "8j", 0.1014, 0.2507, 0.9021], ["O", "8j", 0.2002, 0.2524, 0.3009]], "relaxed_in": "r²SCAN+U (U = 1 eV on uranium and 1 eV on Pu)", "starting_structure": "a guess, made by putting other elements into another crystal's structure, and relaxing or resizing it with learned potentials"}, "ground_state": {"method": "r²SCAN+U", "program": "dft", "energy_above_hull_meV_per_atom": 5, "magnetic_order": "ferromagnetic"}, "notes_on_the_results": {"notes": ["The remaining notes are on the crystal's structure and ground state.", "An order of the f orbitals shifts atoms by up to 0.05 Å, which is averaged out in the structure that is given.", "The electrons with a U may settle in several states, and this is the lowest that a search found in this cell."]}, "run_times": {"this_property": ["r²SCAN+U single point with density of states (15 atoms, 7×7×7 k-mesh, 12×12×12 k-mesh for the density of states, spin-polarised): 6.0 min on 16 vCPUs (AMD EPYC)."]}}